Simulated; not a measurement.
{"formula": "C4H8N10O6", "space_group": "P-1", "property": "electric field gradients and quadrupole couplings", "method": {"name": "r²SCAN+rVV10", "program": "dft", "known_error": "In our tests on 74 crystals, 83 quadrupole couplings of various elements lay typically 10% from the measured ones, and within 25% four times in five, though small ones can be far off."}, "notes": ["The gradients are for atoms at rest. Vzz is the tensor's principal value of largest size. A coupling is the size of eQVzz/h, for the isotope's tabulated quadrupole moment Q (Stone, IAEA, INDC(NDS)-0833, 2021). A site's number counts its element's sites in the structure's order.", "Our tests had no ²H, and no ¹⁴N in a molecule. Where water or a CH₃, NH₃ or NH₄ group turns, a measured coupling is an average, and can be far smaller.", "The remaining notes are on the crystal's structure and ground state.", "In a crystal of molecules, the gap in r²SCAN+rVV10 was typically 35 to 45% narrower than by G₀W₀ in our tests."], "caution": "Some of these results are doubtful; see the notes after them.", "structure": {"cell": {"a": 7.334, "b": 8.425, "c": 9.801, "alpha": 72.76, "beta": 82.6, "gamma": 66.69}, "sites": [["C", "2i", 0.0195, 0.1595, 0.2238], ["C", "2i", 0.0386, 0.812, 0.6348], ["C", "2i", 0.0701, 0.7195, 0.9073], ["C", "2i", 0.2228, 0.5431, 0.9358], ["H", "2i", 0.2103, 0.6077, 0.3638], ["H", "2i", 0.2827, 0.4951, 0.233], ["H", "2i", 0.2809, 0.1187, 0.7051], ["H", "2i", 0.3432, 0.384, 0.4023], ["H", "2i", 0.4481, 0.5267, 0.3127], ["H", "2i", 0.4414, 0.1479, 0.7966], ["H", "2i", 0.4538, 0.9398, 0.8125], ["H", "2i", 0.4781, 0.9469, 0.3401], ["O", "2i", 0.0135, 0.2447, 0.86], ["O", "2i", 0.0389, 0.2407, 0.5641], ["O", "2i", 0.1766, 0.0329, 0.0598], ["O", "2i", 0.2669, 0.1656, 0.405], ["O", "2i", 0.3142, 0.7353, 0.4867], ["O", "2i", 0.3292, 0.8165, 0.6738], ["N", "2i", 0.0243, 0.205, 0.9895], ["N", "2i", 0.0905, 0.1998, 0.4486], ["N", "2i", 0.1625, 0.0154, 0.2015], ["N", "2i", 0.2351, 0.7861, 0.5939], ["N", "2i", 0.2922, 0.4393, 0.0657], ["N", "2i", 0.307, 0.4582, 0.8344], ["N", "2i", 0.3183, 0.5053, 0.3291], ["N", "2i", 0.4229, 0.2861, 0.0429], ["N", "2i", 0.4223, 0.0666, 0.7427], ["N", "2i", 0.4311, 0.2977, 0.9056]], "relaxed_in": "r²SCAN+rVV10", "starting_structure": "a measured one from the Crystallography Open Database"}, "values": {"sites": {"C1": {"Vzz_1e21_V_per_m2": 0.97, "asymmetry": 0.54}, "C2": {"Vzz_1e21_V_per_m2": -4.23, "asymmetry": 0.54}, "C3": {"Vzz_1e21_V_per_m2": 1.86, "asymmetry": 0.63}, "C4": {"Vzz_1e21_V_per_m2": 0.7, "asymmetry": 0.53}, "H1": {"Vzz_1e21_V_per_m2": 2.97, "asymmetry": 0.03, "isotope": "2H", "quadrupole_coupling_size_MHz": 0.205, "highest_NQR_line_MHz": 0.155}, "H2": {"Vzz_1e21_V_per_m2": 2.3, "asymmetry": 0.03, "isotope": "2H", "quadrupole_coupling_size_MHz": 0.159, "highest_NQR_line_MHz": 0.12}, "H3": {"Vzz_1e21_V_per_m2": 3.11, "asymmetry": 0.0, "isotope": "2H", "quadrupole_coupling_size_MHz": 0.215, "highest_NQR_line_MHz": 0.162}, "H4": {"Vzz_1e21_V_per_m2": 3.22, "asymmetry": 0.02, "isotope": "2H", "quadrupole_coupling_size_MHz": 0.223, "highest_NQR_line_MHz": 0.168}, "H5": {"Vzz_1e21_V_per_m2": 3.21, "asymmetry": 0.02, "isotope": "2H", "quadrupole_coupling_size_MHz": 0.222, "highest_NQR_line_MHz": 0.167}, "H6": {"Vzz_1e21_V_per_m2": 2.57, "asymmetry": 0.0, "isotope": "2H", "quadrupole_coupling_size_MHz": 0.178, "highest_NQR_line_MHz": 0.133}, "H7": {"Vzz_1e21_V_per_m2": 2.59, "asymmetry": 0.01, "isotope": "2H", "quadrupole_coupling_size_MHz": 0.179, "highest_NQR_line_MHz": 0.135}, "H8": {"Vzz_1e21_V_per_m2": 3.25, "asymmetry": 0.02, "isotope": "2H", "quadrupole_coupling_size_MHz": 0.224, "highest_NQR_line_MHz": 0.169}, "O1": {"Vzz_1e21_V_per_m2": 21.2, "asymmetry": 0.35, "isotope": "17O", "quadrupole_coupling_size_MHz": 13.1, "highest_NQR_line_MHz": 3.85}, "O2": {"Vzz_1e21_V_per_m2": 21.1, "asymmetry": 0.91, "isotope": "17O", "quadrupole_coupling_size_MHz": 13.1, "highest_NQR_line_MHz": 3.51}, "O3": {"Vzz_1e21_V_per_m2": 19.8, "asymmetry": 0.82, "isotope": "17O", "quadrupole_coupling_size_MHz": 12.2, "highest_NQR_line_MHz": 3.34}, "O4": {"Vzz_1e21_V_per_m2": 21.3, "asymmetry": 0.87, "isotope": "17O", "quadrupole_coupling_size_MHz": 13.2, "highest_NQR_line_MHz": 3.57}, "O5": {"Vzz_1e21_V_per_m2": -20.9, "asymmetry": 0.95, "isotope": "17O", "quadrupole_coupling_size_MHz": 12.9, "highest_NQR_line_MHz": 3.45}, "O6": {"Vzz_1e21_V_per_m2": 20.5, "asymmetry": 1.0, "isotope": "17O", "quadrupole_coupling_size_MHz": 12.7, "highest_NQR_line_MHz": 3.35}, "N1": {"Vzz_1e21_V_per_m2": 5.85, "asymmetry": 0.87, "Vzz_axis": "at 55° to its shortest bond (to O)", "isotope": "14N", "quadrupole_coupling_size_MHz": 2.89, "highest_NQR_line_MHz": 2.8}, "N2": {"Vzz_1e21_V_per_m2": 1.66, "asymmetry": 0.63, "Vzz_axis": "at 28° to its shortest bond (to O)", "isotope": "14N", "quadrupole_coupling_size_MHz": 0.819, "highest_NQR_line_MHz": 0.744}, "N3": {"Vzz_1e21_V_per_m2": 10.1, "asymmetry": 0.95, "Vzz_axis": "towards a neighbouring O", "isotope": "14N", "quadrupole_coupling_size_MHz": 5.01, "highest_NQR_line_MHz": 4.94}, "N4": {"Vzz_1e21_V_per_m2": 1.51, "asymmetry": 0.78, "Vzz_axis": "at 28° to its shortest bond (to O)", "isotope": "14N", "quadrupole_coupling_size_MHz": 0.749, "highest_NQR_line_MHz": 0.707}, "N5": {"Vzz_1e21_V_per_m2": -7.91, "asymmetry": 0.49, "Vzz_axis": "at 63° to its shortest bond (to N)", "isotope": "14N", "quadrupole_coupling_size_MHz": 3.91, "highest_NQR_line_MHz": 3.41}, "N6": {"Vzz_1e21_V_per_m2": -8.18, "asymmetry": 0.42, "Vzz_axis": "at 63° to its shortest bond (to N)", "isotope": "14N", "quadrupole_coupling_size_MHz": 4.04, "highest_NQR_line_MHz": 3.46}, "N7": {"Vzz_1e21_V_per_m2": -1.22, "asymmetry": 0.64, "Vzz_axis": "towards a neighbouring H", "isotope": "14N", "quadrupole_coupling_size_MHz": 0.605, "highest_NQR_line_MHz": 0.551}, "N8": {"Vzz_1e21_V_per_m2": -8.5, "asymmetry": 0.56, "Vzz_axis": "at 53° to its shortest bond (to N)", "isotope": "14N", "quadrupole_coupling_size_MHz": 4.2, "highest_NQR_line_MHz": 3.73}, "N9": {"Vzz_1e21_V_per_m2": -0.8, "asymmetry": 0.57, "Vzz_axis": "along b", "isotope": "14N", "quadrupole_coupling_size_MHz": 0.394, "highest_NQR_line_MHz": 0.352}, "N10": {"Vzz_1e21_V_per_m2": -8.49, "asymmetry": 0.56, "Vzz_axis": "at 54° to its shortest bond (to N)", "isotope": "14N", "quadrupole_coupling_size_MHz": 4.2, "highest_NQR_line_MHz": 3.74}}}, "ground_state": {"method": "r²SCAN+rVV10", "program": "dft", "energy_above_hull_meV_per_atom": 534, "magnetic_order": "none"}, "notes_on_the_results": {"notes": ["By Löwdin's projections, N10's p orbital along the axis of Vzz holds 1.47 electrons, and the two across it 1.09 each on average; N3's p orbital along the axis of Vzz holds 0.86 electrons, and the two across it 1.35 each on average; N8's p orbital along the axis of Vzz holds 1.46 electrons, and the two across it 1.08 each on average. These counts move charge from anions to cations, so they compare only between sites with like neighbours, and to about 0.03 electron. In our tests such counts followed large changes of a gradient, but not always those of about 10%.", "Where the asymmetry is near 1, Vzz's sign and axis say little.", "The remaining notes are on the crystal's structure and ground state.", "Another structure of this formula, in space group P2_1/c, made of separate C₄H₄O₄N₁₀ and H₂O groups, lies 147 meV per atom below the crystal."]}, "run_times": {"this_property": ["r²SCAN+rVV10 single point with electric field gradients (56 atoms, 80 k-points): 47 s on 16 vCPUs (Intel Xeon).", "r²SCAN+rVV10 single point (56 atoms, 80 k-points): 25 s on 16 vCPUs (AMD EPYC).", "Together these used 19 vCPU-minutes."]}}